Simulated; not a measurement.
{"formula": "Y2ZnAl3", "space_group": "P6_3/mmc", "property": "electric field gradients and quadrupole couplings", "method": {"name": "r²SCAN", "program": "dft", "known_error": "In our tests on 74 crystals, 83 quadrupole couplings of various elements lay typically 10% from the measured ones, and within 25% four times in five, though small ones can be far off."}, "notes": ["The gradients are for atoms at rest. Vzz is the tensor's principal value of largest size. A coupling is the size of eQVzz/h, for the isotope's tabulated quadrupole moment Q (Stone, IAEA, INDC(NDS)-0833, 2021)."], "caution": "Some of these results are doubtful; see the notes after them.", "structure": {"cell": {"a": 5.553, "c": 8.918}, "sites": [["Y", "4f", "1/3", "2/3", 0.0697], ["Zn", "2a", 0, 0, 0], ["Al", "6h", 0.8301, 0.6602, 0.25]], "relaxed_in": "r²SCAN", "starting_structure": "a calculated one from the Alexandria database"}, "values": {"sites": {"Y": {"Vzz_1e21_V_per_m2": 1.03, "asymmetry": 0.0}, "Zn": {"Vzz_1e21_V_per_m2": 2.52, "asymmetry": 0.0, "isotope": "67Zn", "quadrupole_coupling_size_MHz": 7.43, "highest_NQR_line_MHz": 2.23}, "Al": {"Vzz_1e21_V_per_m2": 1.15, "asymmetry": 0.75, "Vzz_axis": "at right angles to c", "isotope": "27Al", "quadrupole_coupling_size_MHz": 4.07, "highest_NQR_line_MHz": 1.12}}}, "ground_state": {"method": "r²SCAN", "program": "dft", "energy_above_hull_meV_per_atom": 39, "magnetic_order": "none"}, "notes_on_the_results": {"notes": ["By Löwdin's projections, Al's p orbital along the axis of Vzz holds 0.72 electrons, and the two across it 0.91 each on average. These counts move charge from anions to cations, so they compare only between sites with like neighbours, and to about 0.03 electron. In our tests an imbalance of under 0.2 electron followed the gradient poorly.", "At Y and Zn, a coarser mesh of k-points may change the gradient by up to a quarter, or by 0.04 × 10²¹ V/m² where it is small.", "The remaining notes are on the crystal's structure and ground state.", "Another structure of this formula, one from Alexandria in space group Fmmm, lies 25 meV per atom below the crystal."]}, "run_times": {"this_property": ["r²SCAN single point with electric field gradients (12 atoms, 1,008 k-points): 5 s on 16 vCPUs (AMD EPYC).", "r²SCAN single point with electric field gradients (12 atoms, 486 k-points): 11 s on 4 vCPUs (Intel Xeon).", "r²SCAN single point (12 atoms, 486 k-points): 21 s on 4 vCPUs (Intel Xeon).", "Together these used 3.5 vCPU-minutes."]}}